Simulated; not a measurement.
{"formula": "GeSi7", "space_group": "P-43m", "property": "doping limits", "method": {"name": "r²SCAN supercells of the charged native defects, at one k-point, corrected for their size, and set against HSE06's band edges", "program": "VASP 6.6.1, with our DFT code for the band edges and the permittivity, and pydefect 0.10.1 for the correction", "known_error": "Where two crystals' limits differed by 0.75 eV or more, the one with the lower value had reached the higher measured carrier density in 26 of 26 p-type pairs, mostly against three oxides, and 36 of 47 n-type ones, and in wide gaps the limits can be too hopeful by 0.7 eV or more."}, "notes": ["A limit is the Fermi level at which the first of these native defects costs nothing, and says nothing of whether a dopant dissolves or is shallow."], "structure": {"cell": {"a": 5.469}, "sites": [["Ge", "1a", 0, 0, 0], ["Si", "3c", 0, 0.5, 0.5], ["Si", "4e", 0.2525, 0.2525, 0.2525]], "relaxed_in": "r²SCAN", "starting_structure": "a calculated one from the Materials Project"}, "values": {"host_band_gap_eV": 0.97, "p_type_limit_above_valence_band_eV": -1.45, "n_type_limit_below_conduction_band_eV": -1.45, "growth_for_these_limits": "the only one that competing phases leave"}, "ground_state": {"method": "r²SCAN", "program": "our DFT code", "energy_above_hull_meV_per_atom": 4, "magnetic_order": "none"}, "notes_on_the_results": {"notes": ["The limits are from vacancies of Ge and Si; interstitial Ge and Si; the antisites Ge on Si and Si on Ge. Net charges are in brackets, with any spin. The elements' usual charges are no guide here, so each is taken with its electrons paired at growing charges of both signs, up to one that is too great for it, and beyond 4 only as far as its ions' full charges lead. Unpaired electrons are tried where one of those states has a level for them. A listed state needn't be the defect's stable one anywhere in the gap, and at a high charge may include carriers that the host traps beside it. A defect that rebuilds its bonds in a way that wasn't calculated may cost less, which would make a limit too hopeful. The supercell has 48 atoms, and its images lie 9.5 Å apart. There, at one mean-value k-point, away from Γ, VASP relaxed 102 defect structures with PBEsol, and then, with r²SCAN, each defect's best at each charge that it held. A relaxation stops, often at its first step in the second functional, once it is predicted to gain under 4 meV more in the first or 8 meV in the second, and that gain is counted. One that runs out of steps may have up to 50 meV left. The size correction (after Kumagai and Oba) uses a static permittivity of 12.0.", "Aligned by the mean electrostatic potential, HSE06's valence-band top lies 0.25 eV below r²SCAN's, and its conduction-band bottom 0.11 eV above r²SCAN's, whose gap is 0.61 eV with the supercell's settings. The chemical potentials are bounded by the crystal's competing phases, calculated in our DFT code with r²SCAN at 0 K. Any lower form of its own formula is ignored. These energies put the crystal 4 meV per atom above its competing phases of other formulas, which is within the functional's error, so it is taken as level with them, which narrows the chemical potentials' range or fixes them.", "p-type limit: −1.45 eV, counted from the valence-band top into the gap, and so inside the band. Only with the Fermi level there would interstitial Si (2+) cost nothing. This is with chemical potentials, counted from the elements at 0 K, of 0.00 eV for Ge and 0.00 eV for Si, in equilibrium with elemental Ge and elemental Si.", "In that growth, with the Fermi level at the valence-band top, the formation energies, in the order in which the donors would pin it, are 2.90 eV for interstitial Si (2+), 2.93 eV for interstitial Ge (2+), 7.13 eV for interstitial Ge (4+), 7.15 eV for interstitial Si (4+), 5.40 eV for interstitial Ge (3+, spin 1/2), 5.68 eV for interstitial Si (3+, spin 1/2), 4.10 eV for the Si vacancy (2+), 4.32 eV for the Ge vacancy (2+), 3.93 eV for the Si vacancy (+, spin 1/2) and 4.13 eV for the Ge vacancy (+, spin 1/2). Where a defect costs more at a greater charge, by these energies it never takes that charge with the Fermi level in the gap. Interstitial Si (2+) has 8 Si at 2.47 to 2.80 Å and 2 Ge at 2.81 Å.", "n-type limit: −1.45 eV, counted from the conduction-band bottom into the gap, and so inside the band. Only with the Fermi level there would the Si vacancy (4−) cost nothing. This is in the same growth.", "In that growth, with the Fermi level at the conduction-band bottom, the formation energies, in the order in which the acceptors would pin it, are 5.81 eV for the Si vacancy (4−), 6.08 eV for the Ge vacancy (4−), 4.72 eV for the Si vacancy (3−, spin 1/2), 5.07 eV for the Ge vacancy (3−, spin 1/2), 3.95 eV for the Si vacancy (2−), 4.10 eV for the Ge vacancy (2−), 4.57 eV for interstitial Si (2−), 4.83 eV for interstitial Ge (2−), 3.74 eV for the Si vacancy (−, spin 3/2), 4.03 eV for the Ge vacancy (−, spin 1/2), 4.23 eV for interstitial Si (−, spin 1/2) and 4.30 eV for interstitial Ge (−, spin 1/2). Where a defect costs more at a greater charge, by these energies it never takes that charge with the Fermi level in the gap. Around the Si vacancy (4−), its 3 nearest Si (at first 2.36 Å away) move about 0.35 Å inwards, and its nearest Ge (at first 2.39 Å away) moves about 0.55 Å inwards.", "The Ge vacancy (4+), the Ge vacancy (3+), the Si vacancy (4+), the Si vacancy (3+), Ge on Si (2+), Ge on Si (+), Si on Ge (2+) and Si on Ge (+) are left out, since each doesn't hold that charge here, and takes electrons from the valence band or from distant atoms. Interstitial Ge (4−), interstitial Ge (3−), interstitial Si (4−), interstitial Si (3−), Ge on Si (2−), Ge on Si (−), Si on Ge (2−) and Si on Ge (−) are left out, since each doesn't hold that charge here, and gives electrons to the conduction band or to distant atoms. Whether a defect holds a charge was tested only in PBEsol or r²SCAN, so a state that is left out might be held with the Fermi level between r²SCAN's band edge and HSE06's. Both limits lie beyond r²SCAN's own band edges, so such a state could pin the Fermi level sooner. A hole or an electron in a wide orbital that is made of a band's own states is taken to move with that band's edge from r²SCAN to HSE06. The formation energies above include that change, which is 0.50 eV for interstitial Ge (4+), 0.50 eV for interstitial Si (4+), 0.25 eV for interstitial Si (3+, spin 1/2), 0.67 eV for the Ge vacancy (4−), 0.44 eV for the Ge vacancy (3−, spin 1/2), 0.67 eV for the Si vacancy (4−), 0.33 eV for the Si vacancy (3−, spin 1/2), 0.22 eV for interstitial Ge (2−) and 0.11 eV for interstitial Ge (−, spin 1/2). Far inside a band, a charge state that wasn't calculated can form first. So may one that the defect doesn't hold at the band's edge. Such a limit can therefore be too hopeful, by up to about 1 eV.", "The remaining notes are on the crystal's structure and ground state.", "At its size, the gap in r²SCAN is typically 20 to 40% too narrow, by our tests, and can be under half the real one."]}, "run_times": {"this_property": ["Our DFT code, r²SCAN single point (8 atoms, 54 k-points): 7 s on 4 vCPUs (Intel Xeon Platinum 8259CL).", "Our DFT code, HSE06 single point with band energies (8 atoms, 5×5×5 k-mesh, bands at 1 k-point): 12 s on 16 vCPUs (AMD EPYC).", "Our DFT code, r²SCAN single point with band energies (8 atoms, 108 k-points, bands at 4 k-points): 5 s on 4 vCPUs (AMD EPYC).", "Our DFT code, r²SCAN DFPT Γ-point phonons, permittivity and Born charges with their ground state (8 atoms, 256 k-points, further k-points of its own for the field's response): 77 s on 4 vCPUs (Intel Xeon 6975P-C).", "pydefect, finite-size charge corrections, 127 runs: 2 to 3 s each on 4 vCPUs, summing to 4.7 min.", "Its runs, timed or not, include those on the perfect crystal, and any on an element, but not those behind its hull of competing phases."]}}